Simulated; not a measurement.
{"formula": "PrAl3Br12", "space_group": "P3_121", "property": "band gap under pressure", "method": {"name": "r²SCAN+rVV10, from cells of slightly less and more volume with the shape and atoms relaxed, at 0 K", "program": "our DFT code", "known_error": "In our tests of r²SCAN on nine mostly stiff crystals without moments, the gap's dE/d ln V was on average 1.0 eV from the measured one and its dE/dP 7 meV per GPa, though a soft crystal's error per GPa can be many times that; none of those tests used our PAW files with 4f in the core."}, "notes": ["Its molecules, chains or layers are only weakly bound to one another, so the modulus, and any slope per GPa, is rough.", "With 4f held in the core, the band edges are those of the other electrons, and the real crystal may have a 4f level between them.", "The remaining notes are on the crystal's structure and ground state.", "Pr is calculated as trivalent, with its 4f electrons held in the core, so their moment and levels are left out. Its PAW file is pslibrary's, regenerated with an added f projector that was set by agreement with VASP.", "The gap in r²SCAN+rVV10 is usually too narrow, but the 4f levels that are left out, above all Pr's and Tb's, can really lie inside a wide gap, and make the real one narrower still."], "caution": "Some of these results are doubtful; see the notes after them.", "structure": {"cell": {"a": 10.29, "c": 18.38}, "sites": [["Pr", "3a", 0.2744, 0, "1/3"], ["Al", "3b", 0.8938, 0, "5/6"], ["Al", "6c", 0.3114, 0.6807, 0.6086], ["Br", "6c", 0.0309, 0.7829, 0.0637], ["Br", "6c", 0.0755, 0.8744, 0.4709], ["Br", "6c", 0.0793, 0.5065, 0.5526], ["Br", "6c", 0.116, 0.417, 0.9798], ["Br", "6c", 0.2131, 0.4968, 0.2027], ["Br", "6c", 0.2372, 0.6998, 0.3777]], "relaxed_in": "r²SCAN+rVV10", "starting_structure": "a calculated one from the Materials Project"}, "values": {"gap_slope_with_pressure_meV_per_GPa": 73.6, "gap_slope_with_log_volume_eV": -0.71, "least_direct_gap_slope_with_log_volume_eV": -0.7, "hydrostatic_bulk_modulus_GPa": 9.6}, "ground_state": {"method": "r²SCAN+rVV10", "program": "our DFT code", "energy_above_hull_meV_per_atom": 12, "band_gap_eV": 3.81, "magnetic_order_without_4f_moments": "none"}, "notes_on_the_results": {"notes": ["With 2% less and more volume (steps of 0.02 in ln V), and the shape and atoms relaxed, the pressure changes by +0.21 and −0.18 GPa, which is a bulk modulus of 9.6 GPa. Each 1% of volume changes a by 0.39% and c by 0.21%.", "The r²SCAN+rVV10 gap changes by +13 meV when squeezed and by −15 meV when stretched, so dE/d ln V is −0.71 eV and dE/dP is 73.6 meV per GPa.", "The gap stays direct, so the least direct gap has nearly the same slope.", "A slope of under 1 eV in the volume is within the method's error, so even its sign is unsure."]}, "run_times": {"this_property": ["Our DFT code, r²SCAN+rVV10 relaxation in a fixed cell, 5 runs (48 atoms, 36 k-points): from 27 s (1 step) to 76 s (5 steps) on 16 vCPUs (AMD EPYC), summing to 4.4 min.", "Our DFT code, r²SCAN+rVV10 single point with band energies, 3 runs (48 atoms, 9 k-points, bands at 13 k-points): 27 to 29 s each on 16 vCPUs (AMD EPYC), summing to 84 s.", "Together these used 92 vCPU-minutes."]}}